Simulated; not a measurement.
{"subject": "A step of wet etching: the Si–O bond of Si(OSiH₃)₃–OH, attacked in water by HF₂⁻, with 3 further water molecules", "context": "The cluster is a free molecule that stands for one site of SiO₂, with no lattice to hold it. The etchant is met in buffered and dilute HF. Clusters and etchants are crossed systematically, so this needn't be a workable etch, and one step's rate isn't a film's etch rate.", "cluster_smiles": "[SiH3]O[Si:1](O[SiH3])(O[SiH3])[OH:2]", "etchant_smiles": "[F-:3].F", "numbered_atoms": "1 is the centre, 2 leaves it, and 3 or an atom like it attacks. Protons on N, O, S and halogens are free to move, so the names are of the starting forms.", "total_charge": -1, "method": {"search": "A learned potential (OrbMol-v2), with a correction for the solvent that we fitted to DFT, searched at random for the complexes, intermediates and saddles, with protons passing directly or by way of the other molecules. It kept only paths on which the named etchant breaks the named bond, though a water may bind the centre too, and which leave the cluster's other bonds whole. So an attack by another of the molecules, on another bond or on a capping group may be faster. Most of that search ran on a quicker network that we taught to copy the potential, which then refined the lowest. All structures are closed shells, so no path by way of radicals, or of the solid's own electrons and holes, was searched.", "structures_and_vibrations": "B3LYP-D4 in PySCF, in a C-PCM continuum of water with SMD's radii (but at least 2 Å for metals), then converged the lowest candidates, followed each saddle downhill to both its ends by relaxations in short steps, and gave the vibrations, by differences of its forces. Its basis is def2-SVP on H to F, and def2-TZVP on heavier atoms without the main groups' f functions, with diffuse functions on N, chalcogens and halogens. Every structure, vibration and energy here is from DFT or beyond. ", "energies": "Final energies are single points by PySCF, in the def2-TZVPD basis with density fitting, in SMD's continuum of water at 25 °C, with SMD18's radii for Br and I and at least 2 Å for each metal. Elements past Kr have def2's scalar-relativistic core potentials, and there is no other relativity, no spin–orbit coupling and no counterpoise correction. The second continuum is C-PCM, with 1.2 times the van der Waals radii (1.32 Å for H, and at least 2.4 Å for metals) and no surface tensions. The values in a vacuum are on the same structures. There most ions with two or more negative charges don't bind their last electrons, which only the basis holds in. CCSD(T) is a composite estimate of its basis limit in a vacuum, with ωB97M-V's solvation energy added: Hartree–Fock in quadruple zeta, MP2's correlation extrapolated from triple and quadruple zeta (both by PySCF), and Psi4's DLPNO-CCSD(T) less its local MP2 in triple zeta, with its normal cut-offs, but for a tight one on pairs and looser ones on triples. The bases are jun-cc-pV(n+d)Z for H, B to F and Al to Cl, cc-pwCVnZ for the d block, and aug-cc-pwCVnZ less its highest diffuse shell for the heavier p block, with core potentials from Cu on. The d block's outer cores and the heavier p block's d shells are correlated, and other cores are frozen. On 14 small reactions of ours, the local approximation was 0.014 eV (0.6% of their mean size) from canonical CCSD(T) on average, and at most 0.04 eV (3%), and bound every complex a little too weakly.", "charges_and_bond_orders": "Charges, Wiberg's bond orders (both in intrinsic atomic orbitals) and frontier levels are ωB97M-V's in SMD. Atoms are numbered by their lines in that point's own structure, and angles are in degrees.", "free_energies": "A free energy adds to each method's energy the zero-point and thermal terms of a rigid rotor and harmonic oscillator, with Grimme's free-rotor entropy for soft modes, at 1 mol/L. Each state is the lowest arrangement that was found for it, with no symmetry number or entropy of conformers, so values are for one bond. Changes of conformer and of hydrogen bonds, the moves of protons away from an intermediate's centre or within the reactants' and products' complexes, and a metal's uptake of water are all taken to be fast.", "barriers_and_rates": "The barrier is the largest rise in free energy along the path, from the separate reactants, their complex, or any intermediate that is reached before that rise's top. B3LYP-D4, with estimated thermal terms, judges which minima off the path are so reached. But where such a minimum seemed deep enough to raise the barrier, and its way in lay within about 30 kJ/mol of that top, ωB97M-V at 25 °C settles it for all methods. Every method's barrier is along the path that is lowest by ωB97M-V, which needn't be its own lowest. Rates are Eyring's, with no tunnelling or recrossing. The continuum is that of pure water at 25 °C at every temperature, which is a rough stand-in for a hot or concentrated bath, and its own entropy is counted in the energy. Bringing molecules together costs a gas's entropy here, so a barrier from the separate reactants probably grows too fast with temperature, by roughly 15 kJ/mol in 100 K, and these rates give no reliable activation energy."}, "known_errors": "These calculations missed their check against measurements, in every method. On 31 measured rates of molecules in water, ωB97M-V's barriers are 13 kJ/mol (17%) off on average, which is over a hundredfold in rate. It orders 49 of 53 clearly different pairs of molecules' rates rightly, but its differences are about as far off as the measured ones are large. Against 19 etch rates of Si, Ge and their compounds, each taken as one site's barrier, it's 27 kJ/mol (30%) off, and orders only 16 of 21 clear pairs rightly, so it doesn't predict selectivities. Its 22 activation energies are 30 kJ/mol (51%) too low on average. No molecule tested an oxidation, fluoride's attack on Si, or any bond of Si or Ge but Si–O, and nothing tested HfO₂, ZrO₂, a low-k film or any III–V compound but AlN. For Si–O bonds, ωB97M-V's barriers are 13 kJ/mol (19%) too high on average for four methylsiloxanes with H₃O⁺ and OH⁻, but 30 (30%) too low against six etch rates of silica. In our own tests, three new searches in place of the one, with an earlier and less thorough way of following them up, moved 102 barriers by 4 kJ/mol (6%) on average, 13 of them by over 10, and by at most 26. Converging and vibrating the structures again in a triple-zeta basis on every atom moved 21 smaller cases' barriers by 1.2 kJ/mol (1.4%) on average, and by at most 4. The forces leave out the grid's response. Adding it, on a finer grid, moved 34 structures' free energies by 0.3 kJ/mol on average (0.4% of a typical barrier), and by at most 3.", "separate_reactants": {"about": "The zero of every level is the cluster alone at 1 mol/L, and the etchant together with its waters at 1 mol/L, each in the continuum. The etchant's waters are arranged as in a further search, for forms with fewer hydrogen bonds, whose softer vibrations lower the free energy. ", "cluster": {"centre": "Si2", "centre's_charge": 1.96, "centre's_neighbours": [{"atoms": "Si2–O1", "group": "OH, which leaves", "length_ang": 1.63, "bond_order": 0.76, "charge": -0.91, "hydrogen_bonds_accepted": 0}, {"atoms": "Si2–O3", "group": "O(Si)", "length_ang": 1.622, "bond_order": 0.72, "charge": -1.02, "hydrogen_bonds_accepted": 0, "angle_from_the_leaving_atom": 111}, {"atoms": "Si2–O5", "group": "O(Si)", "length_ang": 1.616, "bond_order": 0.73, "charge": -1.02, "hydrogen_bonds_accepted": 0, "angle_from_the_leaving_atom": 106}, {"atoms": "Si2–O7", "group": "O(Si)", "length_ang": 1.622, "bond_order": 0.72, "charge": -1.02, "hydrogen_bonds_accepted": 0, "angle_from_the_leaving_atom": 111}], "highest_filled_eV": -11.045, "lowest_empty_eV": 0.694}, "etchant_with_its_waters": {"molecules": "HF₂⁻ + 3 H₂O", "highest_filled_eV": -11.33, "imaginary_modes_counted_as_real_per_cm": ["52i"]}}, "mechanism": "associative: the centre takes a new group, and the bond breaks afterwards", "lowest_path_found": [{"point": "the reactants' complex", "molecules": "Si₄H₁₀O₄ + HF₂⁻ + 3 H₂O", "free_energy_at_25_C_kJ_per_mol": {"ωB97M-V": 32.7, "PBE0-D3(BJ)": 28.9, "r²SCAN-D4": 22.4, "LC-ωPBE-D3(BJ)": 37.0, "CCSD(T)": 40.6, "ωB97M-V in C-PCM": 31.5}, "energy_without_thermal_terms_by_ωB97M-V_kJ_per_mol": -49.9, "centre": "Si3", "centre's_charge": 1.93, "centre's_neighbours": [{"atoms": "Si3–O8", "group": "OH, which leaves", "length_ang": 1.612, "bond_order": 0.82, "charge": -0.93, "hydrogen_bonds_accepted": 0}, {"atoms": "Si3–O2", "group": "O(Si)", "length_ang": 1.64, "bond_order": 0.69, "charge": -1.01, "hydrogen_bonds_accepted": 1, "angle_from_the_leaving_atom": 112}, {"atoms": "Si3–O4", "group": "O(Si)", "length_ang": 1.617, "bond_order": 0.74, "charge": -1.01, "hydrogen_bonds_accepted": 0, "angle_from_the_leaving_atom": 108}, {"atoms": "Si3–O6", "group": "O(Si)", "length_ang": 1.634, "bond_order": 0.7, "charge": -1.01, "hydrogen_bonds_accepted": 1, "angle_from_the_leaving_atom": 111}]}, {"point": "saddle 1", "what": "Between the two ends of its descents, Si3–F9 forms, H23 moves from F9 to O13 and H30 moves from O13 to F10.", "unstable_mode_per_cm": "122i", "that_mode_mostly_changes": ["Si3–F9"], "free_energy_at_25_C_kJ_per_mol": {"ωB97M-V": 56.4, "PBE0-D3(BJ)": 61.7, "r²SCAN-D4": 46.2, "LC-ωPBE-D3(BJ)": 67.1, "CCSD(T)": 72.7, "ωB97M-V in C-PCM": 53.6}, "energy_without_thermal_terms_by_ωB97M-V_kJ_per_mol": -31.5, "centre": "Si3", "centre's_charge": 1.9, "centre's_neighbours": [{"atoms": "Si3–O8", "group": "OH, which leaves", "length_ang": 1.648, "bond_order": 0.73, "charge": -0.88, "hydrogen_bonds_accepted": 1}, {"atoms": "Si3–O2", "group": "O(Si)", "length_ang": 1.634, "bond_order": 0.72, "charge": -1.01, "hydrogen_bonds_accepted": 0, "angle_from_the_leaving_atom": 117}, {"atoms": "Si3–O4", "group": "O(Si)", "length_ang": 1.64, "bond_order": 0.7, "charge": -1.01, "hydrogen_bonds_accepted": 0, "angle_from_the_leaving_atom": 118}, {"atoms": "Si3–O6", "group": "O(Si)", "length_ang": 1.666, "bond_order": 0.65, "charge": -1.03, "hydrogen_bonds_accepted": 0, "angle_from_the_leaving_atom": 98}, {"atoms": "Si3–F9", "group": "F", "length_ang": 2.273, "bond_order": 0.18, "charge": -0.66, "hydrogen_bonds_accepted": 1, "angle_from_the_leaving_atom": 83}], "other_changing_bonds": [{"atoms": "F10–H30", "length_ang": 1.078, "bond_order": 0.47}, {"atoms": "O13–H30", "length_ang": 1.29, "bond_order": 0.35}]}, {"point": "intermediate 1", "what": "an adduct", "molecules": "Si₄H₁₀O₄F⁻ + HF + 3 H₂O", "free_energy_at_25_C_kJ_per_mol": {"ωB97M-V": 40.1, "PBE0-D3(BJ)": 44.8, "r²SCAN-D4": 31.8, "LC-ωPBE-D3(BJ)": 49.3, "CCSD(T)": 48.8, "ωB97M-V in C-PCM": 39.8}, "energy_without_thermal_terms_by_ωB97M-V_kJ_per_mol": -53.4, "centre": "Si3", "centre's_charge": 1.89, "centre's_neighbours": [{"atoms": "Si3–O8", "group": "OH, which leaves", "length_ang": 1.688, "bond_order": 0.68, "charge": -0.87, "hydrogen_bonds_accepted": 1}, {"atoms": "Si3–O2", "group": "O(Si)", "length_ang": 1.764, "bond_order": 0.53, "charge": -1.02, "hydrogen_bonds_accepted": 1, "angle_from_the_leaving_atom": 92}, {"atoms": "Si3–O4", "group": "O(Si)", "length_ang": 1.667, "bond_order": 0.67, "charge": -1.01, "hydrogen_bonds_accepted": 0, "angle_from_the_leaving_atom": 121}, {"atoms": "Si3–O6", "group": "O(Si)", "length_ang": 1.666, "bond_order": 0.67, "charge": -1.02, "hydrogen_bonds_accepted": 0, "angle_from_the_leaving_atom": 120}, {"atoms": "Si3–F9", "group": "F", "length_ang": 1.757, "bond_order": 0.45, "charge": -0.61, "hydrogen_bonds_accepted": 1, "angle_from_the_leaving_atom": 86}]}, {"point": "saddle 2", "what": "Between the two ends of its descents, H29 moves from O13 to O8 and H30 moves from F10 to O13.", "unstable_mode_per_cm": "599i", "that_mode_mostly_changes": ["O8–H29", "O13–H29", "F10–H30"], "free_energy_at_25_C_kJ_per_mol": {"ωB97M-V": 55.7, "PBE0-D3(BJ)": 54.9, "r²SCAN-D4": 38.4, "LC-ωPBE-D3(BJ)": 60.4, "CCSD(T)": 71.1, "ωB97M-V in C-PCM": 52.9}, "energy_without_thermal_terms_by_ωB97M-V_kJ_per_mol": -29.7, "centre": "Si3", "centre's_charge": 1.89, "centre's_neighbours": [{"atoms": "Si3–O8", "group": "OH, which leaves", "length_ang": 1.765, "bond_order": 0.53, "charge": -0.81, "hydrogen_bonds_accepted": 1}, {"atoms": "Si3–O2", "group": "O(Si)", "length_ang": 1.681, "bond_order": 0.65, "charge": -1.0, "hydrogen_bonds_accepted": 1, "angle_from_the_leaving_atom": 93}, {"atoms": "Si3–O4", "group": "O(Si)", "length_ang": 1.665, "bond_order": 0.69, "charge": -1.02, "hydrogen_bonds_accepted": 0, "angle_from_the_leaving_atom": 91}, {"atoms": "Si3–O6", "group": "O(Si)", "length_ang": 1.664, "bond_order": 0.68, "charge": -1.02, "hydrogen_bonds_accepted": 0, "angle_from_the_leaving_atom": 89}, {"atoms": "Si3–F9", "group": "F", "length_ang": 1.771, "bond_order": 0.44, "charge": -0.62, "hydrogen_bonds_accepted": 0, "angle_from_the_leaving_atom": 178}], "other_changing_bonds": [{"atoms": "O8–H29", "length_ang": 1.262, "bond_order": 0.37}, {"atoms": "F10–H30", "length_ang": 1.27, "bond_order": 0.3}, {"atoms": "O13–H29", "length_ang": 1.158, "bond_order": 0.47}, {"atoms": "O13–H30", "length_ang": 1.105, "bond_order": 0.54}]}, {"point": "intermediate 2", "what": "an adduct", "molecules": "Si₄H₁₁O₄F + F⁻ + 3 H₂O", "free_energy_at_25_C_kJ_per_mol": {"ωB97M-V": 43.1, "PBE0-D3(BJ)": 46.7, "r²SCAN-D4": 32.7, "LC-ωPBE-D3(BJ)": 51.0, "CCSD(T)": 54.8, "ωB97M-V in C-PCM": 38.9}, "energy_without_thermal_terms_by_ωB97M-V_kJ_per_mol": -48.5, "centre": "Si3", "centre's_charge": 1.9, "centre's_neighbours": [{"atoms": "Si3–O8", "group": "OH₂, which leaves", "length_ang": 1.808, "bond_order": 0.47, "charge": -0.75, "hydrogen_bonds_accepted": 0}, {"atoms": "Si3–O2", "group": "O(Si)", "length_ang": 1.657, "bond_order": 0.69, "charge": -1.02, "hydrogen_bonds_accepted": 0, "angle_from_the_leaving_atom": 89}, {"atoms": "Si3–O4", "group": "O(Si)", "length_ang": 1.657, "bond_order": 0.69, "charge": -1.02, "hydrogen_bonds_accepted": 0, "angle_from_the_leaving_atom": 88}, {"atoms": "Si3–O6", "group": "O(Si)", "length_ang": 1.674, "bond_order": 0.66, "charge": -1.0, "hydrogen_bonds_accepted": 1, "angle_from_the_leaving_atom": 92}, {"atoms": "Si3–F10", "group": "F", "length_ang": 1.749, "bond_order": 0.46, "charge": -0.62, "hydrogen_bonds_accepted": 0, "angle_from_the_leaving_atom": 178}]}, {"point": "saddle 3", "what": "Between the two ends of its descents, Si3–O8 breaks.", "unstable_mode_per_cm": "139i", "that_mode_mostly_changes": ["Si3–O8"], "free_energy_at_25_C_kJ_per_mol": {"ωB97M-V": 55.0, "PBE0-D3(BJ)": 62.9, "r²SCAN-D4": 50.1, "LC-ωPBE-D3(BJ)": 65.7, "CCSD(T)": 66.0, "ωB97M-V in C-PCM": 56.5}, "energy_without_thermal_terms_by_ωB97M-V_kJ_per_mol": -35.6, "centre": "Si3", "centre's_charge": 1.95, "centre's_neighbours": [{"atoms": "Si3–O8", "group": "OH₂, which leaves", "length_ang": 2.297, "bond_order": 0.2, "charge": -0.76, "hydrogen_bonds_accepted": 0}, {"atoms": "Si3–O2", "group": "O(Si)", "length_ang": 1.624, "bond_order": 0.72, "charge": -1.01, "hydrogen_bonds_accepted": 0, "angle_from_the_leaving_atom": 82}, {"atoms": "Si3–O4", "group": "O(Si)", "length_ang": 1.63, "bond_order": 0.71, "charge": -1.01, "hydrogen_bonds_accepted": 0, "angle_from_the_leaving_atom": 82}, {"atoms": "Si3–O6", "group": "O(Si)", "length_ang": 1.622, "bond_order": 0.74, "charge": -1.01, "hydrogen_bonds_accepted": 0, "angle_from_the_leaving_atom": 82}, {"atoms": "Si3–F10", "group": "F", "length_ang": 1.654, "bond_order": 0.56, "charge": -0.61, "hydrogen_bonds_accepted": 0, "angle_from_the_leaving_atom": 180}]}, {"point": "the products' complex", "molecules": "Si₄H₉O₃F₂⁻ + 4 H₂O", "free_energy_at_25_C_kJ_per_mol": {"ωB97M-V": 5.7, "PBE0-D3(BJ)": 16.3, "r²SCAN-D4": 1.5, "LC-ωPBE-D3(BJ)": 20.2, "CCSD(T)": 14.1, "ωB97M-V in C-PCM": 9.6}, "energy_without_thermal_terms_by_ωB97M-V_kJ_per_mol": -90.7, "centre": "Si3", "centre's_charge": 1.93, "centre's_neighbours": [{"atoms": "Si3–O8", "group": "OH₂, which leaves", "length_ang": 4.379, "bond_order": 0, "charge": -0.79, "hydrogen_bonds_accepted": 1}, {"atoms": "Si3–O2", "group": "O(Si)", "length_ang": 1.675, "bond_order": 0.66, "charge": -1.0, "hydrogen_bonds_accepted": 1}, {"atoms": "Si3–O4", "group": "O(Si)", "length_ang": 1.661, "bond_order": 0.69, "charge": -1.02, "hydrogen_bonds_accepted": 0}, {"atoms": "Si3–O6", "group": "O(Si)", "length_ang": 1.661, "bond_order": 0.69, "charge": -1.02, "hydrogen_bonds_accepted": 0}, {"atoms": "Si3–F9", "group": "F", "length_ang": 1.763, "bond_order": 0.44, "charge": -0.62, "hydrogen_bonds_accepted": 0}, {"atoms": "Si3–F10", "group": "F", "length_ang": 1.711, "bond_order": 0.48, "charge": -0.62, "hydrogen_bonds_accepted": 1}]}], "barrier": {"at_25_C_kJ_per_mol": {"ωB97M-V": 56.4, "PBE0-D3(BJ)": 62.9, "r²SCAN-D4": 50.1, "LC-ωPBE-D3(BJ)": 67.1, "CCSD(T)": 72.7, "ωB97M-V in C-PCM": 56.5}, "range_over_the_methods_kJ_per_mol": 22.6, "that_range_as_percent_of_ωB97M-V's_barrier": 40, "by_ωB97M-V_it_runs": "from the separate reactants to saddle 1", "its_parts_by_ωB97M-V_kJ_per_mol": {"energy_in_a_vacuum": -97.3, "the_continuum": 65.8, "zero_point_energy": 15.4, "thermal_enthalpy": -10.3, "minus_T_times_entropy": 82.8}, "the_same_rise_by_the_structures'_B3LYP-D4_kJ_per_mol": 70.5}, "rates": [{"celsius": 25, "barrier_by_ωB97M-V_kJ_per_mol": 56.4, "log10_of_the_rate_per_second_with_1_mol_per_L_of_etchant": {"ωB97M-V": 2.9, "PBE0-D3(BJ)": 1.8, "r²SCAN-D4": 4.0, "LC-ωPBE-D3(BJ)": 1.0, "CCSD(T)": 0.1, "ωB97M-V in C-PCM": 2.9}, "log10_of_the_dilute_rate_constant_from_the_separate_reactants_by_ωB97M-V_L_per_mol_s": 2.9}, {"celsius": 80, "barrier_by_ωB97M-V_kJ_per_mol": 70.4, "log10_of_the_rate_per_second_with_1_mol_per_L_of_etchant": {"ωB97M-V": 2.5, "PBE0-D3(BJ)": 1.6, "r²SCAN-D4": 3.5, "LC-ωPBE-D3(BJ)": 0.9, "CCSD(T)": 0.0, "ωB97M-V in C-PCM": 2.5}}], "net_reaction": {"about": "That bond's reaction with the neutral reagent, between separate molecules in the continuum with no explicit water, each at 1 mol/L but for water, which is pure. Against eight measured equilibria, ωB97M-V's net reactions are 28 kJ/mol (109%) too favourable for the four in which HF replaces a borate's OH, and 6 (47%) off on average for the rest. Against the NBS tables (Wagman et al., J. Phys. Chem. Ref. Data 11, Suppl. 2, 1982), ωB97M-V in SMD hydrates a lone HF 14 kJ/mol (43%) too weakly, and a water 4 kJ/mol (16%) too strongly, which by itself makes the side with HF too high.", "smiles": "F + O[Si](O[SiH3])(O[SiH3])O[SiH3] >> F[Si](O[SiH3])(O[SiH3])O[SiH3] + O", "free_energy_at_25_C_kJ_per_mol": {"ωB97M-V": -32.2, "PBE0-D3(BJ)": -30.5, "r²SCAN-D4": -34.5, "LC-ωPBE-D3(BJ)": -30.3, "CCSD(T)": -33.7, "ωB97M-V in C-PCM": -30.3}, "energy_without_thermal_terms_by_ωB97M-V_kJ_per_mol": -39.8}, "other_saddles_or_held_points": {"about": "These are the structures' own B3LYP-D4 energies, with no thermal terms, above the reactants' complex. None is on the paths above.", "list": [{"between": ["the products' complex", "intermediate 1"], "is_a_saddle": true, "energy_kJ_per_mol": 50.3, "changing_bonds_ang": ["Si–O 2.27", "O–H 1.04", "F–H 1.40"]}]}, "starts_in_the_search": 8943, "series": ["Si–OH, with OH or OSiH₃ on the centre, in which what changes is the number of OSiH₃ groups on the centre", "Si(OSiH₃)₃–OH with each etchant"], "structures_ang": {"the separate cluster": ["O -2.136 1.673 -0.412", "Si -0.853 0.694 -0.181", "O -0.679 -0.334 -1.424", "Si -0.400 -1.881 -1.924", "O -1.164 -0.119 1.180", "Si -0.639 -0.753 2.608", "O 0.509 1.562 -0.025", "Si 2.131 1.660 -0.311", "H -2.162 2.243 -1.194", "H -0.120 -2.741 -0.749", "H 0.766 -1.879 -2.837", "H -1.598 -2.378 -2.639", "H -0.802 -2.225 2.562", "H 0.788 -0.408 2.813", "H -1.459 -0.191 3.706", "H 2.403 2.894 -1.083", "H 2.575 0.473 -1.080", "H 2.839 1.712 0.989"], "the reactants' complex": ["Si -1.799 0.198 2.841", "O -0.654 0.126 1.639", "Si -0.086 -0.949 0.540", "O -0.890 -2.341 0.725", "Si -1.928 -3.483 0.147", "O -0.375 -0.319 -0.940", "Si -1.492 0.633 -1.720", "O 1.486 -1.240 0.741", "F 1.081 2.898 -1.481", "F 2.930 1.601 -1.934", "O 1.910 -0.759 -2.755", "O 0.942 2.562 1.233", "O 3.091 0.851 0.648", "H -1.782 1.580 3.368", "H -3.130 -0.124 2.278", "H -1.461 -0.767 3.913", "H -2.248 -3.194 -1.271", "H -1.280 -4.810 0.260", "H -3.166 -3.455 0.959", "H -0.926 1.001 -3.033", "H -2.736 -0.153 -1.908", "H -1.789 1.834 -0.909", "H 2.134 -0.471 0.700", "H 1.939 2.303 -1.712", "H 1.115 -0.788 -2.195", "H 2.331 0.093 -2.500", "H 0.306 1.843 1.406", "H 0.872 2.734 0.269", "H 3.154 1.083 -0.308", "H 2.452 1.515 0.997"], "saddle 1": ["Si 0.969 2.022 2.799", "O 0.495 2.230 1.230", "Si 0.006 1.256 0.012", "O 1.164 0.430 -0.804", "Si 2.341 -0.670 -0.446", "O -0.395 2.378 -1.153", "Si 0.111 2.700 -2.677", "O -1.478 0.555 0.170", "F 0.603 -0.288 1.570", "F -2.622 -1.248 1.993", "O -0.803 -3.335 -0.874", "O -1.986 -1.122 -1.973", "O -0.625 -2.472 1.686", "H 1.123 3.410 3.317", "H -0.057 1.358 3.633", "H 2.286 1.362 2.929", "H 3.224 -0.224 0.654", "H 1.813 -2.027 -0.189", "H 3.167 -0.745 -1.681", "H 1.556 3.044 -2.709", "H -0.122 1.547 -3.583", "H -0.667 3.862 -3.173", "H -0.027 -1.654 1.636", "H -1.679 -0.030 0.925", "H -1.234 -2.561 -1.319", "H 0.090 -3.372 -1.249", "H -2.938 -1.220 -2.128", "H -1.909 -0.477 -1.232", "H -0.655 -2.834 0.758", "H -1.751 -1.873 1.876"], "intermediate 1": ["Si -1.159 1.843 -2.317", "O -0.222 1.123 -1.181", "Si -0.675 0.081 0.168", "O -2.286 0.178 -0.247", "Si -3.688 -0.476 0.307", "O 0.234 -1.193 -0.406", "Si 0.968 -1.522 -1.838", "O 0.003 1.152 1.283", "F -1.099 -0.917 1.551", "F 3.731 0.284 0.712", "O 2.161 0.055 2.508", "O 0.938 -2.375 2.607", "O 2.391 2.126 -0.969", "H -2.117 2.816 -1.730", "H -0.245 2.589 -3.221", "H -1.919 0.868 -3.139", "H -3.649 -1.959 0.273", "H -3.996 -0.027 1.687", "H -4.767 -0.008 -0.597", "H 1.387 -2.945 -1.786", "H 2.172 -0.686 -2.056", "H 0.041 -1.345 -2.983", "H 0.350 1.954 0.864", "H 3.063 0.153 1.498", "H 1.853 -0.882 2.616", "H 1.356 0.521 2.160", "H 0.125 -1.959 2.244", "H 0.696 -2.668 3.499", "H 2.861 1.473 -0.415", "H 1.494 1.747 -1.091"], "saddle 2": ["Si 0.938 -2.359 -1.030", "O 0.615 -0.824 -0.492", "Si -0.839 -0.154 0.021", "O -1.776 0.628 -1.112", "Si -2.884 0.122 -2.219", "O -1.298 -0.375 1.605", "Si -2.102 -1.566 2.406", "O -0.087 1.373 0.489", "F -1.646 -1.675 -0.395", "F 3.646 1.450 1.487", "O 2.894 0.794 -0.952", "O 1.127 2.765 -1.545", "O 1.440 1.482 2.363", "H 2.399 -2.394 -1.281", "H 0.236 -2.663 -2.299", "H 0.611 -3.381 -0.009", "H -3.305 1.325 -2.978", "H -4.080 -0.470 -1.571", "H -2.305 -0.858 -3.171", "H -2.150 -1.159 3.833", "H -3.493 -1.719 1.914", "H -1.399 -2.868 2.311", "H 1.448 3.635 -1.266", "H 1.306 0.696 2.916", "H 3.239 1.037 -0.054", "H 2.122 0.219 -0.763", "H 0.269 1.926 -0.247", "H 1.893 2.148 -1.411", "H 0.707 1.413 1.469", "H 2.476 1.454 1.980"], "intermediate 2": ["Si -3.461 0.679 -0.764", "O -1.862 0.967 -0.491", "Si -0.730 0.338 0.542", "O -0.354 1.012 2.008", "Si -0.865 0.774 3.555", "O 0.107 -1.030 0.059", "Si -0.119 -2.621 0.474", "O 0.499 1.430 -0.210", "F 2.762 1.345 0.525", "F -1.947 -0.665 1.299", "O 4.077 -0.086 -1.188", "O 0.656 1.444 -2.880", "O 1.717 -0.977 -2.293", "H -3.865 1.557 -1.889", "H -3.700 -0.733 -1.148", "H -4.283 1.014 0.424", "H -2.305 1.091 3.706", "H -0.080 1.697 4.410", "H -0.617 -0.619 4.001", "H -1.386 -3.155 -0.077", "H 1.014 -3.360 -0.131", "H -0.086 -2.805 1.943", "H 0.495 1.487 -1.206", "H 1.531 1.384 0.134", "H 4.553 -0.776 -0.702", "H 3.621 0.462 -0.488", "H -0.198 1.340 -3.326", "H 1.048 0.532 -2.845", "H 1.164 -1.003 -1.485", "H 2.611 -0.724 -1.954"], "saddle 3": ["Si -0.123 2.366 1.848", "O 0.172 1.277 0.649", "Si 1.381 0.505 -0.113", "O 1.835 -0.937 0.495", "Si 2.124 -2.504 0.063", "O 1.624 0.795 -1.690", "Si 1.290 0.360 -3.243", "O -0.374 -0.738 -0.921", "F -1.679 -1.685 1.085", "F 2.641 1.406 0.467", "O -2.429 1.009 -1.561", "O 0.031 -1.251 3.003", "O -3.434 0.185 0.848", "H -1.523 2.179 2.291", "H 0.051 3.743 1.326", "H 0.797 2.151 2.990", "H 3.219 -3.004 0.925", "H 2.534 -2.570 -1.359", "H 0.914 -3.328 0.278", "H 2.225 1.117 -4.108", "H 1.500 -1.091 -3.443", "H -0.102 0.721 -3.596", "H -1.056 -0.112 -1.264", "H -0.843 -1.165 -0.144", "H -2.102 1.918 -1.486", "H -2.850 0.815 -0.683", "H 0.839 -1.031 2.516", "H -0.637 -1.421 2.284", "H -2.763 -0.545 0.996", "H -3.262 0.833 1.547"], "the products' complex": ["Si 0.122 -1.901 -2.174", "O -0.023 -0.347 -1.619", "Si -1.100 0.332 -0.531", "O -0.674 0.441 1.071", "Si -0.809 -0.589 2.348", "O -2.584 0.862 -1.054", "Si -4.061 0.147 -1.192", "O 2.874 -0.940 0.796", "F -1.780 -1.268 -0.241", "F -0.432 1.879 -0.824", "O 2.587 0.711 -1.395", "O 1.893 2.841 0.312", "O 2.651 1.246 2.460", "H 0.487 -2.840 -1.088", "H 1.225 -1.872 -3.165", "H -1.116 -2.357 -2.848", "H -0.081 -1.859 2.105", "H -0.185 0.094 3.509", "H -2.225 -0.883 2.675", "H -4.987 1.183 -1.710", "H -4.567 -0.326 0.121", "H -4.037 -0.987 -2.148", "H 2.790 -0.414 -0.038", "H 2.114 -1.542 0.791", "H 1.661 0.456 -1.590", "H 2.489 1.537 -0.870", "H 0.990 2.572 0.051", "H 2.087 2.331 1.134", "H 1.994 1.096 3.156", "H 2.698 0.395 1.957"]}, "run_times": ["search by a learned potential (OrbMol-v2) plus a model of solvation (30 atoms): 1,263 s on 32 vCPUs (AMD EPYC).", "convergence of saddles, with the descents to their ends, by B3LYP-D4 in C-PCM water, in PySCF, 5 runs (30 atoms): 808 to 2,128 s each on 16 vCPUs (AMD EPYC).", "relaxation of the lowest candidates by B3LYP-D4 in C-PCM water, in PySCF, 4 runs (30 atoms): 398 to 911 s each on 16 vCPUs (AMD EPYC, Intel Xeon).", "vibrations by B3LYP-D4 in C-PCM water, in PySCF, 7 runs (30 atoms): 594 to 1,113 s each on 32 vCPUs (AMD EPYC, Intel Xeon).", "search by a learned potential (OrbMol-v2) plus a model of solvation, 3 runs (12 to 18 atoms): 192 to 333 s each on 16 vCPUs (AMD EPYC).", "relaxation of the lowest candidates by B3LYP-D4 in C-PCM water, in PySCF, 2 runs (17 to 18 atoms): 213 to 395 s each on 8 vCPUs (AMD EPYC).", "vibrations by B3LYP-D4 in C-PCM water, in PySCF, 2 runs (17 to 18 atoms): 227 to 315 s each on 16 vCPUs (AMD EPYC).", "relaxation of the lowest candidates by B3LYP-D4 in C-PCM water, in PySCF, 3 runs (2 to 12 atoms): 12 to 105 s each on 4 vCPUs (AMD EPYC).", "vibrations by B3LYP-D4 in C-PCM water, in PySCF, 3 runs (2 to 12 atoms): 7 to 189 s each on 4 vCPUs (AMD EPYC).", "search by a learned potential (OrbMol-v2) plus a model of solvation, 2 runs (2 to 3 atoms): 10 to 11 s each on 4 vCPUs (AMD EPYC).", "def2-TZVPD single points in PySCF, in four functionals in SMD water, and in ωB97M-V also in C-PCM and a vacuum, 7 runs (30 atoms): 646 to 1,082 s each on 8 vCPUs (AMD EPYC, Intel Xeon).", "def2-TZVPD single points in PySCF, in four functionals in SMD water, and in ωB97M-V also in C-PCM and a vacuum, 5 runs (2 to 18 atoms): 11 to 286 s each on 4 vCPUs (AMD EPYC, Intel Xeon)."]}